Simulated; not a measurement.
{"formula": "Co2MnSe4", "space_group": "Fd-3m", "property": "lattice thermal conductivity", "of": {"temperature_K": 600}, "method": {"name": "the phonons' Boltzmann equation with three-phonon, four-phonon and isotope scattering but none by spins, and wave-like tunnelling between branches, on forces from r²SCAN", "program": "The DFT code, phono3py 4.13 and FourPhonon 1.3, with our own scripts for the force constants", "known_error": "In our test of r²SCAN near 300 K on 44 crystals that are bonded in three dimensions, it lay typically 13% above single crystals' measured values and 50% above polycrystals', and one in ten was off by a factor of 2. None of those was a metal or a magnet, or held hydrogen."}, "notes": ["The crystal is taken as perfectly ordered, and any mixing of its elements on one kind of site, as in a solid solution, would usually lower the conductivity, and greatly if their masses differ widely.", "The conductivity is a mean over directions, for the perfect lattice as it is at 0 K, whether or not that survives to this temperature.", "The force constants were fitted to the forces in 44 randomly displaced supercells, with Born charges found by perturbation theory with PBEsol+U, on the crystal as relaxed in that, with a U of 3.32 eV on Co and 3.9 eV on Mn.", "The forces are those of the antiferromagnetic state that was calculated, at 0 K. Heat that the spins carry is left out, and so is their scattering of phonons. That scattering would lower the lattice's part, above all where the spins are disordered. In our test at 300 K, MnF₂, MnO and MnTe, and NiO and Fe₂O₃ with a U, came out at 0.7 to 1.4 times their measured conductivities, but Cr₂O₃ at 3.4 times.", "The strongest bonds set the cubic forces' share, which says little of a loosely held atom.", "The carriers' medians are weighted by the heat that each mode carries, and that of the free path needn't be the product of the other two. These medians follow whichever modes still carry the heat, so more scattering can raise them.", "Branches are counted from the lowest at each wavevector.", "The phonons' mesh has 729 wavevectors, and a listed mode's share of the heat is that of all its equivalent wavevectors together. The modes nearest Γ also stand for the longer waves that the mesh misses, so their shares, and those of the lowest frequencies, depend on the mesh.", "Tunnelling between branches is in the conductivity, and is left out of the shares of the heat and of the medians.", "The heat capacity and the diffusivity too are the vibrations' alone.", "Wavevectors q are in the reciprocal axes of the conventional cell.", "The remaining notes are on the crystal's structure and ground state.", "r²SCAN can choose the wrong magnetic order, or give one to a crystal that really has none."], "caution": "The crystal's structure or ground state is in some doubt; see the notes after the results.", "values": {"conductivity_W_per_m_K": 5.8, "isotopically_pure_conductivity_W_per_m_K": 5.9, "conductivity_in_100_nm_grains_W_per_m_K": 3.6, "frequency_below_which_heat_is_carried_in_100_nm_grains_cm-1": {"50%": 61, "90%": 143}, "percent_of_heat_by_the_lowest_three_branches_in_100_nm_grains": 72, "lattice_thermal_diffusivity_mm2_per_s": 2.7, "isochoric_heat_capacity_MJ_per_m3_K": 2.16, "heat_carriers": {"median_free_path_nm": 47, "median_speed_km_per_s": 2.4, "median_lifetime_ps": 19, "percent_of_heat_capacity_that_carries_half_the_heat": 1.1}, "frequency_below_which_heat_is_carried_cm-1": {"50%": 52, "90%": 130}, "percent_of_heat_by_frequency_cm-1": {"0 to 20": 9, "20 to 40": 26, "40 to 60": 28, "60 to 80": 17, "80 to 100": 3, "100 to 120": 5, "120 to 140": 4, "140 to 160": 3, "over 160": 4}, "percent_of_heat_by_branch": {"1": 24, "2": 30, "3": 28, "4": 1, "5": 2, "6": 2, "7 to 42": 13}, "modes_that_carry_the_most_heat": [{"branch": 3, "at": "q = (1/9, 1/9, 1/9)", "equivalent_wavevectors": 8, "frequency_cm-1": 31, "speed_km_per_s": 4.8, "lifetime_ps": 56, "percent_of_heat": 7.3}, {"branch": 3, "at": "q = (1/3, 1/9, 1/9)", "equivalent_wavevectors": 24, "frequency_cm-1": 56, "speed_km_per_s": 4.3, "lifetime_ps": 21, "percent_of_heat": 4.6}, {"branch": 3, "at": "q = (2/9, 0, 0)", "equivalent_wavevectors": 6, "frequency_cm-1": 33, "speed_km_per_s": 4.5, "lifetime_ps": 51, "percent_of_heat": 4.0}, {"branch": 3, "at": "q = (2/9, 2/9, 0)", "equivalent_wavevectors": 12, "frequency_cm-1": 48, "speed_km_per_s": 4.4, "lifetime_ps": 29, "percent_of_heat": 3.7}, {"branch": 2, "at": "q = (1/9, 1/9, 1/9)", "equivalent_wavevectors": 8, "frequency_cm-1": 15, "speed_km_per_s": 2.4, "lifetime_ps": 110, "percent_of_heat": 3.4}, {"branch": 1, "at": "q = (1/9, 1/9, 1/9)", "equivalent_wavevectors": 8, "frequency_cm-1": 15, "speed_km_per_s": 2.4, "lifetime_ps": 110, "percent_of_heat": 3.4}, {"branch": 1, "at": "q = (1/3, 1/9, 1/9)", "equivalent_wavevectors": 24, "frequency_cm-1": 30, "speed_km_per_s": 2.6, "lifetime_ps": 38, "percent_of_heat": 3.1}, {"branch": 2, "at": "q = (1/3, 1/9, 1/9)", "equivalent_wavevectors": 24, "frequency_cm-1": 31, "speed_km_per_s": 2.4, "lifetime_ps": 43, "percent_of_heat": 3.0}], "heat_capacity_weighted_anharmonic_linewidth_percent_of_frequency": 1.2, "cubic_forces_at_classical_thermal_displacements_percent_of_harmonic": 24, "four_phonon_percent_of_heat_carrying_phonons_scattering": 8, "tunnelling_percent_of_conductivity": 4}, "structure": {"origin_choice": 2, "cell": {"a": 10.179}, "sites": [["Co", "16c", 0, 0, 0], ["Mn", "8b", 0.375, 0.375, 0.375], ["Se", "32e", 0.2349, 0.2349, 0.2349]], "relaxed_in": "r²SCAN", "starting_structure": "a calculated one from the Alexandria database"}, "ground_state": {"method": "r²SCAN", "program": "dft", "energy_above_hull_meV_per_atom": 28, "magnetic_order": "antiferromagnetic"}, "notes_on_the_results": {"notes": ["The conductivity would be 9% higher without four-phonon scattering, and unchanged in the relaxation-time approximation.", "Our own correction for the longest sound waves, which phono3py's mesh samples poorly, gives 11% of the conductivity.", "The grains' walls are taken to scatter every phonon. The conductivity in grains includes 0.22 W/(m K) of tunnelling, which was calculated again with the walls' scattering added to the modes' widths.", "Tunnelling isn't calculated again for the mean values without four-phonon scattering and with one isotope of each element, but is held at 0.23 W/(m K).", "By the fitted force constants, the lowest optical mode at Γ is 107 cm⁻¹, with 74% of its kinetic energy on Se and 26% on Co; and the lowest mode of the waves that double the cell, at L, is 53 cm⁻¹, moving the atoms mostly across the wavevector, with 68% of its kinetic energy on Se and 23% on Co. A mode can be low because its atoms are heavy, so these shares needn't show which atom is held most loosely.", "A separate calculation of its harmonic spectrum, by frozen waves, found no imaginary mode at its own wavevectors.", "The remaining notes are on the crystal's structure and ground state.", "Without a U, the gap in r²SCAN of a compound with moments on an open d shell can be several times too narrow."]}, "run_times": {"this_property": ["Drawing of randomly displaced supercells: 1 s on 4 vCPUs (Intel Xeon).", "r²SCAN single point, 48 runs (spin-polarised): from 30 s (42 atoms, 12 k-points) to 5.3 min (70 atoms, 16 k-points) on 16 vCPUs, summing to 74 min.", "PBEsol+U single point, 2 runs (14 atoms, spin-polarised): 14 s (4×4×4 k-mesh) and 23 s (6×6×6 k-mesh) on 4 vCPUs (AMD EPYC).", "PBEsol+U relaxation (14 atoms, 4×4×4 k-mesh, spin-polarised, 5 steps): 26 s on 4 vCPUs (AMD EPYC).", "PBEsol+U single point with band energies, 4 runs (14 atoms, 6×6×6 k-mesh, spin-polarised): from 24 s (bands at 7 k-points) to 41 s (bands at 32 k-points) on 4 vCPUs (AMD EPYC), summing to 2.0 min.", "PBEsol+U DFPT permittivity and Born charges with their ground state (14 atoms, 5×5×5 k-mesh, further k-points of its own for the field's response, spin-polarised): 54 s on 16 vCPUs (AMD EPYC).", "phono3py and FourPhonon, phonon Boltzmann transport with three-phonon scattering and randomly sampled four-phonon processes, after a fit of force constants to given forces (14 atoms, 729 three-phonon q-points): 88 s on 16 vCPUs (AMD EPYC).", "Together these used 21 vCPU-hours."]}}